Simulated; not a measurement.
{"formula": "CsRb2HTe", "space_group": "P4/mmm", "property": "effective masses", "method": {"name": "r²SCAN+rVV10 without spin–orbit coupling or phonons, as the bare bands' conductivity masses, averaged over each edge's carriers at 300 K", "program": "The DFT code and BoltzTraP2 26.3.1", "known_error": "In our tests against HSE06 with spin–orbit coupling, r²SCAN's mean masses were 8% off for the electrons of 12 semiconductors and 13% off for the holes of nine, which were mostly too light."}, "notes": ["A carrier's mass is the harmonic mean over directions.", "The distance to the next band is the least at one k-point, among the states within 0.1 eV of the edge.", "Spin–orbit coupling on its heavy atoms can change the masses markedly.", "Spin–orbit coupling splits a degenerate valence top, and can make the holes' density-of-states mass lighter.", "The remaining notes are on the crystal's structure and ground state.", "The gap in r²SCAN+rVV10 is typically 20 to 30% too narrow, by our tests.", "With spin–orbit coupling a gap in r²SCAN+rVV10 is usually too narrow, so it needn't be nearer the real one than the gap without."], "values": {"electron_mass_mₑ": 0.43, "electron_masses_by_direction_mₑ": {"in the ab plane": 0.44, "along c": 0.43}, "electron_density_of_states_mass_mₑ": 0.69, "effective_density_of_conduction_states_at_300_K_per_cm3": 1.4e+19, "conduction_bottom_at": "A", "distance_to_the_next_conduction_band_eV": 0.0, "hole_mass_mₑ": 1.2, "hole_masses_by_direction_mₑ": {"in the ab plane": 0.87, "along c": 4.1}, "hole_density_of_states_mass_mₑ": 2.1, "effective_density_of_valence_states_at_300_K_per_cm3": 7.4e+19, "valence_top_at": "Γ", "distance_to_the_next_valence_band_eV": 0.0}, "structure": {"cell": {"a": 5.614, "c": 5.734}, "sites": [["Cs", "1a", 0, 0, 0], ["Rb", "2e", 0, 0.5, 0.5], ["H", "1b", 0, 0, 0.5], ["Te", "1c", 0.5, 0.5, 0]], "relaxed_in": "r²SCAN+rVV10", "starting_structure": "a calculated one from the Alexandria database"}, "ground_state": {"method": "r²SCAN+rVV10", "program": "dft", "energy_above_hull_meV_per_atom": 17, "magnetic_order": "none"}, "notes_on_the_results": {"notes": ["Two bands meet at the conduction bottom, to within 5 meV.", "Two bands meet at the valence top, to within 5 meV."]}, "run_times": {"this_property": ["r²SCAN+rVV10 single point with band energies, 3 runs (5 atoms, 48 k-points): from 15 s (bands at 130 k-points) to 21 s (bands at 137 k-points) on 4 vCPUs (Intel Xeon), summing to 53 s.", "r²SCAN+rVV10 single point with band energies, 3 runs (5 atoms, 48 k-points): from 8 s to 29 s (both of those: bands at 320 k-points) on 16 vCPUs (Intel Xeon), summing to 48 s.", "BoltzTraP2, band interpolation and Boltzmann transport (5 atoms, 6 bands, 492 irreducible k-points): 13 s on 4 vCPUs (AMD EPYC).", "Together these used 17 vCPU-minutes."]}}